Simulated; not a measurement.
{"formula": "HgGeI4", "space_group": "C2/m", "property": "Bader charges", "method": {"name": "r²SCAN+rVV10, with Bader's analysis of the density", "program": "our DFT code", "known_error": "In our tests on over 100 crystals, our DFT code's and VASP's mean charges of an element differed by 0.01 e in the median, and by about 0.3 e at most, in perchlorates, where our DFT code's match a calculation with all the electrons."}, "notes": ["A Bader charge is not an oxidation state: in a salt it's usually smaller, and in an alloy it also counts how the atoms share the space.", "Our own script averages the atoms' charges, and gives any maximum of the density on a bond between two like atoms of a non-metal or metalloid to those atoms.", "The values leave out spin–orbit coupling."], "caution": "The crystal's structure or ground state is in some doubt; see the notes after the results.", "structure": {"cell": {"a": 15.554, "b": 4.254, "c": 7.304, "beta": 117.28}, "sites": [["Hg", "2a", 0, 0, 0], ["Ge", "2d", 0, 0.5, 0.5], ["I", "4i", 0.1279, 0, 0.465], ["I", "4i", 0.3727, 0, 0.0424]], "relaxed_in": "r²SCAN+rVV10", "starting_structure": "a calculated one from the Alexandria database"}, "values": {"mean_charges_e": {"Hg": 0.52, "Ge": 0.75, "I": -0.32}, "mean_basin_volumes_Å3": {"Hg": 22.8, "Ge": 19.2, "I": 43.1}}, "ground_state": {"method": "r²SCAN+rVV10", "program": "our DFT code", "energy_above_hull_meV_per_atom": 26, "magnetic_order": "none"}, "notes_on_the_results": {"notes": ["The remaining notes are on the crystal's structure and ground state.", "At its size, the gap in r²SCAN+rVV10 is typically 20 to 40% too narrow, by our tests, and can be under half the real one."]}, "run_times": {"this_property": ["Our DFT code, r²SCAN+rVV10 single point with Bader charges (6 atoms, 200 k-points): 39 s on 4 vCPUs (Intel Xeon)."]}}